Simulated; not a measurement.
{"formula": "RbH2PO2", "space_group": "Pnma", "property": "point defect", "of": {"defect": "Cl on O's site"}, "method": {"name": "r²SCAN supercell at one k-point, searched from several starting structures in PBEsol, relaxed in VASP, given its energies by single points in our DFT code, corrected for its size, and set against HSE06's band edges", "program": "VASP 6.6.1 for the supercells' structures, with our DFT code for their energies, our DFT code for the band edges and the permittivity, and pydefect 0.10.1 for the correction", "known_error": "Twenty donors' levels were 0.15 eV from measured ones on average, but the seven deeper than 0.1 eV were 0.4 off and the worst 1.4; formation energies were 0.5 eV off for Schottky and Frenkel pairs, nearly all in halides, and a like calculation of neutral oxygen vacancies was 0.8 eV off. All those tests but the oxygen vacancies' had VASP's energies for the supercells, and not our DFT code's. The cells weren't relaxed again in our DFT code, which would usually change the energies only slightly. A capture's relaxation and emission peak are more sensitive to that."}, "notes": ["Charges from +1 to −1 were calculated, in a supercell of 48 atoms whose images lie 9.9 Å apart. There, at one mean-value k-point, away from Γ, VASP relaxed eleven defect structures with PBEsol, and then, with r²SCAN, the best at each charge that the defect held. A relaxation stops, often at its first step in the second functional, once it is predicted to gain under 4 meV more in the first or 8 meV in the second, and that gain is counted. One that runs out of steps may have up to 50 meV left. The size correction (after Kumagai and Oba) uses a static permittivity of 4.4 to 4.8 by axis.", "The remaining notes are on the crystal's structure and ground state.", "The gap in r²SCAN is typically 20 to 30% too narrow, by our tests."], "caution": "Some of these results are doubtful; see the notes after them.", "values": {"host_band_gap_eV": 6.78, "stable_charges": [1, -1], "further_charges_may_be_stable": true, "transition_levels": [{"charges": "+1/-1", "above_valence_band_eV": 3.6, "below_conduction_band_eV": 3.18}], "formation_energy_with_fermi_level_at_valence_band_top_eV": {"+1": -1.09, "0": 2.51, "-1": 6.11}, "formation_energy_with_fermi_level_in_mid_gap_eV": 2.3, "growth_for_these_energies": {"chemical_potentials_from_elements_at_0_K_eV": {"Cl": -2.52, "O": -3.41}, "in_equilibrium_with": ["the phases into which the crystal would decompose, in its place", "solid PH₃ from our own calculations", "solid Rb₂HPO₃ (structure by analogy)", "solid RbH₂PO₄ from the Materials Project", "solid RbCl from the Materials Project", "solid RbPO₃ from the Materials Project"]}, "capture_of_a_carrier": {"charge_before": -1, "captures": "hole", "zero_phonon_line_eV": 3.6, "relaxation_energy_eV": 1.39, "mean_phonon_energy_meV": 69, "huang_rhys_factor": null, "classical_barrier_to_nonradiative_capture_eV": 0.87, "emission_peak_if_radiative_eV": 2.21, "emission_width_at_300_K_eV": 0.78}}, "structure": {"cell": {"a": 7.887, "b": 6.444, "c": 7.528}, "sites": [["Rb", "4c", 0.1293, 0.25, 0.1394], ["H", "4c", -0.0177, 0.25, 0.5547], ["H", "4c", 0.2613, 0.25, 0.5509], ["P", "4c", 0.1232, 0.25, 0.6725], ["O", "8d", 0.1251, 0.0492, 0.7746]], "relaxed_in": "r²SCAN", "starting_structure": "a measured one from the Crystallography Open Database"}, "ground_state": {"method": "r²SCAN", "program": "our DFT code", "energy_above_hull_meV_per_atom": 37, "magnetic_order": "none"}, "notes_on_the_results": {"notes": ["Aligned by the mean electrostatic potential, HSE06's valence-band top lies 0.68 eV below r²SCAN's, and its conduction-band bottom 0.31 eV above r²SCAN's, whose gap is 5.79 eV with the supercell's settings. Unless it is said below, a deep level stays put while those edges move, so its depth changes by that edge's shift.", "The formation energies and levels are from single points in our DFT code with r²SCAN, at the same k-point, on the structures that VASP relaxed: the perfect cell's and the defect's at charges of +1, 0 and −1. The elements' energies are our DFT code's too, as the chemical potentials are. The structures, the spins, the orbitals that decide which states count and the relaxation that follows a capture are VASP's. So are r²SCAN's own gap and band edges above, and the energy by which the perfect crystal traps a carrier, which therefore compares only roughly with the energies here.", "The level (+1/−1) takes more than one electron at once, but there the charge 0 lies 0.00 eV higher, so near that a negative U isn't shown.", "At a charge of +1, it has 1 P at 2.02 Å, where O had 1 P at 1.51 Å, and lies 0.4 Å off the site, and one H atom has moved 0.7 Å away from the defect's site. At a charge of −1, it has 4 H at 2.62 to 2.92 Å, 2 Rb at 2.99 to 3.02 Å, 1 P at 3.05 Å and 2 O at 3.22 to 3.45 Å, where O had 1 P at 1.51 Å, 1 H at 2.38 Å, 1 O at 2.59 Å and 2 Rb at 2.92 to 3.04 Å, and lies 1.2 Å off the site, and one H atom has moved 1.2 Å away from the defect's site.", "By these energies the crystal can't form from H₂ and O₂ at 1000 K and 1 bar (−0.71 eV for H and −1.10 eV for O), so, of the growths that its competing phases allow, the one that needs the least of those gases is taken, whether or not it is the best. These energies put the crystal 37 meV per atom above its competing phases of other formulas, so it is taken as level with them, which narrows the chemical potentials' range or fixes them.", "At a charge of −1 the defect can capture a hole from the valence-band top, which frees 3.60 eV. The atoms then move, and give 1.39 eV to phonons, so the emission peaks at 2.21 eV. Of that relaxation, 0.45 eV is the correction for the cell's size, mostly for the ions' polarisation beyond it. The motion and its forces are only those within the cell. By the forces that set off that motion, the phonons' mean energy is 69 meV, and so the Huang–Rhys factor is 20. That makes the band 0.73 eV wide at half its height in the cold, and 0.78 eV at 300 K. The two states' parabolas cross 0.87 eV up, which is the classical barrier to capture without light. Any error in HSE06's gap passes into these energies. This capture is at the level (0/−1), 3.60 eV above the valence-band top and 3.18 eV below the conduction-band bottom. That isn't among the levels above, since the state at a charge of 0 misses being stable by 0.00 eV where it comes nearest. In that state, with one unpaired electron and 86% of the atoms' spin on one P, one Cl and one O, it has 1 P at 2.50 Å, 3 H at 2.70 to 2.91 Å and 3 Rb at 3.10 to 3.16 Å, where O had 1 P at 1.51 Å, 1 H at 2.38 Å and 3 Rb at 2.86 to 3.04 Å, and lies 0.5 Å off the site, and one H atom has moved 1.2 Å away from the defect's site. Stiff modes rule the phonons' mean energy, and far softer ones may rule the atoms' motion, so that Huang–Rhys factor can't be trusted. The hole is taken from its band's edge, though by this method it first traps itself in this crystal, by 0.76 eV, which would lower the zero-phonon line by as much. In our tests in GaN, this method's emission peaks were 0.15 to 0.9 eV too low.", "At a charge of 0 and −1 at least one starting structure didn't settle, or rearranged the whole cell, and is left out.", "With the Fermi level less than 1.09 eV above the valence-band top, or less than 0.67 eV below the conduction-band bottom, its energy is below zero, so it would form until it had pushed the Fermi level back. The supercell's shape and volume were held, and the strain around this Cl reaches its images, so the formation energies may be too high or too low.", "Only the nearest neighbours are listed, so longer bonds may be left out. HSE06 often makes so wide a gap too narrow, by a few tenths of an eV or, in the widest, by over 2 eV, so levels may lie further from one edge or both than is given, and one just inside the true gap may be missed. The edges' error also passes into the formation energies of charged states, and of those with a shallow or localised carrier."]}, "run_times": {"this_property": ["Our DFT code, r²SCAN single point (24 atoms, 36 k-points): 13 s on 4 vCPUs (Intel Xeon).", "Our DFT code, HSE06 single point with band energies (24 atoms, 3×3×3 k-mesh, bands at 5 k-points): 2.6 min on 16 vCPUs (Intel Xeon).", "Our DFT code, r²SCAN single point with band energies (24 atoms, 54 k-points, bands at 4 k-points): 18 s on 4 vCPUs (Intel Xeon).", "Our DFT code, r²SCAN DFPT Γ-point phonons, permittivity and Born charges with their ground state (24 atoms, 36 k-points, further k-points of its own for the field's response): 31 s on 16 vCPUs (AMD EPYC).", "pydefect, finite-size charge corrections, 14 runs: 2 to 4 s each on 4 vCPUs, summing to 34 s.", "Our DFT code, r²SCAN single point, 4 runs (48 atoms, 1 k-point): from 10 s (charged cell) to 20 s (spin-polarised) on 4 vCPUs (Intel Xeon), summing to 57 s.", "Its runs, timed or not, include those on the perfect crystal, and any on an element, but not those behind its hull of competing phases."]}}